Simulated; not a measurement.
{"formula": "LiYAuAl", "space_group": "F-43m", "property": "relaxed structure and formation energy", "method": {"name": "r²SCAN", "program": "our DFT code", "known_error": "On alloys and other crystals with few anions or none in our tests, it missed measured formation enthalpies by 0.05 eV per atom and volumes by 1.5% on average. Its competing phases and elements may have used any of our builds. Put on one zero, their energies agreed within 0.13 meV per atom in nine of ten, but about one magnetic run in fifty ended in another state."}, "notes": ["A learned potential took the relaxation's first steps, and DFT finished it. No distortion of lower symmetry was looked for, except any that an order of spins or orbitals brings, so the crystal may be unstable against one.", "The values with spin–orbit coupling rest on a further run, with no atom moved. All the others leave it out. In our tests on six compounds, our DFT code and VASP differed by 0.01 eV per atom on average in the coupling's effect on the formation energy.", "The hull is built from a list of measured and predicted phases of these elements, in the same method. Most of those were relaxed by a learned potential and then loosely by DFT, which in a few left the potential's cell as it was.", "In our tests the cohesive energies of 22 transition metals missed by 0.4 eV per atom on average, and a compound carries its elements' errors in proportion.", "Our list of phases has no other structure of this formula, so none was compared.", "In an intermetallic compound, boride, carbide or silicide of a transition metal, the gap in r²SCAN can be too wide as well as too narrow."], "caution": "Some of these results are doubtful; see the notes after them.", "structure": {"cell": {"a": 6.663}, "sites": [["Li", "4a", 0, 0, 0], ["Y", "4c", 0.25, 0.25, 0.25], ["Au", "4b", 0.5, 0.5, 0.5], ["Al", "4d", 0.75, 0.75, 0.75]], "relaxed_in": "r²SCAN", "before_relaxation": {"source": "a calculated one from the Open Quantum Materials Database", "space_group": "F-43m", "cell": {"a": 6.69}, "sites": [["Li", "4a", 0, 0, 0], ["Y", "4c", 0.25, 0.25, 0.25], ["Au", "4b", 0.5, 0.5, 0.5], ["Al", "4d", 0.75, 0.75, 0.75]]}}, "values": {"formation_energy_eV_per_atom": -0.669, "energy_above_hull_meV_per_atom": 0, "cohesive_energy_eV_per_atom": 3.85, "band_gap_eV": 0.32, "gap_is_direct": false, "least_direct_gap_eV": 1.24, "density_g_per_cm3": 7.18, "volume_Å3_per_atom": 18.49, "magnetic_order": "none", "formation_energy_with_spin_orbit_eV_per_atom": -0.692, "band_gap_with_spin_orbit_eV": 0.36, "least_direct_gap_with_spin_orbit_eV": 1.18, "dimensions_of_bonding": 3, "is_polar": false, "nearest_neighbours_Å": {"Li–Al": 2.89, "Li–Y": 2.89, "Y–Au": 2.89}, "neighbours": {"Li": "4 Y at 2.89 Å, 4 Al at 2.89 Å and 6 Au at 3.33 Å", "Y": "4 Li at 2.89 Å, 4 Au at 2.89 Å and 6 Al at 3.33 Å", "Au": "4 Y at 2.89 Å, 4 Al at 2.89 Å and 6 Li at 3.33 Å", "Al": "4 Li at 2.89 Å, 4 Au at 2.89 Å and 6 Y at 3.33 Å"}, "lowest_mixture_of_other_formulas": [{"formula": "YAuAl", "space_group": "Pnma", "share_of_atoms": 0.75, "formation_energy_eV_per_atom": -0.885, "structure_is_from": "the Materials Project"}, {"formula": "Li", "share_of_atoms": 0.25}], "energy_above_that_mixture_meV_per_atom": -5}, "notes_on_the_results": {"notes": ["With a gap as narrow as this crystal's, r²SCAN can put the wrong valley lowest, as it does in Ge.", "The formation energy is relative to bcc Li, hcp Y (ferromagnetic in r²SCAN, unlike the real metal; the moments lower that metal by about 40 meV per Y atom), fcc Au and fcc Al.", "No moments survive from a start with parallel spins.", "The band gap is indirect, from a point near k = (0.31, 0.31, 0) to X. The least direct gap lies at a point near k = (0.31, 0.31, 0). Here k is in the reciprocal axes of the conventional cell."]}, "run_times": {"relaxation_and_ground_state": ["The learned potential PET-MAD, first guess at the structure, which DFT may not use (4 atoms): 8 s on 4 vCPUs (AMD EPYC).", "Our DFT code, r²SCAN single point, 5 runs (4 atoms): from 4 s (6×6×6 k-mesh, spin-polarised, light settings) to 7 s (5×5×5 k-mesh, spin-polarised) on 4 vCPUs (Intel Xeon), summing to 26 s.", "Our DFT code, r²SCAN relaxation (4 atoms, 6×6×6 k-mesh, 4 steps): 9 s on 4 vCPUs (Intel Xeon).", "Our DFT code, r²SCAN single point with band energies, 2 runs (4 atoms, 7×7×7 k-mesh): 5 s (bands at 12 k-points) and 11 s (bands at 73 k-points) on 4 vCPUs (Intel Xeon).", "Our DFT code, r²SCAN+SOC single point with band energies (4 atoms, 6×6×6 k-mesh, bands at 9 k-points): 8 s on 4 vCPUs (Intel Xeon).", "Together these used 4.5 vCPU-minutes."]}}